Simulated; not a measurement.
{"formula": "Hf4InSnC2", "space_group": "P-6m2", "property": "orbital make-up of the electronic states", "method": {"name": "r²SCAN, with Löwdin's projections of the states", "program": "our DFT code", "known_error": "In our tests on 61 crystals, our DFT code and VASP agreed within 0.05 eV on a centre and 1 point on a share nine times in ten, but another choice of orbitals often changes a share by 10 to 60% of itself, and typically moves a centre by 0.1 eV, or by 0.3 for an early metal's d and 0.7 for a metal's p."}, "notes": ["Our DFT code projects the states on free atoms' orbitals, made orthogonal by Löwdin's method, and our own script averages over energy, so counts and shares are approximate.", "A shell's centre is the mean energy of the middle 80% of its filled states, over all its element's atoms, and its marks are the means around their 10% and 90% points. Its count includes its share of the bonds, so a formally empty shell has one too.", "Energies are from the Fermi level, and states are counted down to −17 eV. A shell may have gaps between its marks, so its centre is a mean and needn't be a level. Weight in a distant band can pull a mark far out, and the centre too.", "Densities of states are of both spins, and are converged to about 5%, except beside narrow peaks and in dips. Those at the Fermi level are averaged over about 0.1 eV, so beside a steep edge they take in its tail.", "The rest of the states lies in shells that aren't named, such as most elements' outer s, or in no orbital, as between the atoms. Most metals' empty p shells aren't projected on, so their neighbours' counts and shares take in part of that weight.", "These states are calculated without spin–orbit coupling, which would split Hf 5d, In 5p and Sn 5p."], "structure": {"cell": {"a": 3.325, "c": 14.58}, "sites": [["Hf", "2g", 0, 0, 0.3359], ["Hf", "2h", "1/3", "2/3", 0.1689], ["In", "1a", 0, 0, 0], ["Sn", "1d", "1/3", "2/3", 0.5], ["C", "2i", "2/3", "1/3", 0.252]], "relaxed_in": "r²SCAN", "starting_structure": "a calculated one from the Open Quantum Materials Database"}, "values": {"filled_shells": {"Hf 5d": {"electrons_per_atom": 3.0, "centre_eV": -3.08, "lower_mark_eV": null, "upper_mark_eV": -0.7}, "In 5s": {"electrons_per_atom": 1.1, "centre_eV": -5.55, "lower_mark_eV": -8.2, "upper_mark_eV": -2.5}, "In 5p": {"electrons_per_atom": 2.2, "centre_eV": -2.68, "lower_mark_eV": -6.8, "upper_mark_eV": -1.0}, "Sn 5s": {"electrons_per_atom": 1.4, "centre_eV": -7.9, "lower_mark_eV": -10.3, "upper_mark_eV": -3.7}, "Sn 5p": {"electrons_per_atom": 2.8, "centre_eV": -3.42, "lower_mark_eV": null, "upper_mark_eV": -1.5}, "C 2p": {"electrons_per_atom": 3.3, "centre_eV": -3.86, "lower_mark_eV": -5.5, "upper_mark_eV": -2.7}}, "states_at_the_fermi_level_per_eV_per_atom": 0.31, "mean_states_per_eV_per_atom_in_ranges_from_the_fermi_level": {"−1.5 to 0 eV": 0.36, "−0.3 to 0 eV": 0.25, "0 to 0.3 eV": 0.3, "0 to 1.5 eV": 0.4}, "shares_at_the_fermi_level_percent": {"Hf 5d": 72, "Sn 5p": 10, "In 5p": 7, "C 2p": 4, "Sn 5s": 1, "In 5s": 1, "the rest": 5}, "states_at_the_fermi_level_per_eV_per_atom_of_its_element": {"Hf 5d": 0.45, "In 5s": 0.022, "In 5p": 0.17, "Sn 5s": 0.033, "Sn 5p": 0.26, "C 2p": 0.05}}, "ground_state": {"method": "r²SCAN", "program": "our DFT code", "energy_above_hull_meV_per_atom": 0, "magnetic_order": "none"}, "notes_on_the_results": {"notes": ["Part of Hf 5d lies far down, among the s bands, which pull its lower mark down to −8.4 eV, so that isn't given as a value.", "Part of Sn 5p lies far down, among the s bands, which pull its lower mark down to −7.6 eV, so that isn't given as a value.", "Within 1.5 eV of the Fermi level the density of states, per eV and atom and averaged over about 0.1 eV, is highest (0.60) at −1.35 eV. It stays above half of that from −2.03 to −0.73 eV, which reaches beyond those 1.5 eV. Within 1.5 eV of the Fermi level it is lowest (0.24) at −0.20 eV."]}, "run_times": {"this_property": ["Our DFT code, r²SCAN single point with density of states (8 atoms, 432 k-points, 2,645-point k-mesh for the density of states): 74 s on 4 vCPUs (AMD EPYC)."]}}